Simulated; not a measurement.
{"formula": "CaV0.5Fe0.5O3", "space_group": "Pnma", "property": "random alloy", "of": {"alloy": "CaV1-xFexO3", "x": 0.5}, "method": {"name": "r²SCAN+U (U = 2.5 eV on Fe and 1 eV on V) on a special quasirandom cell of 80 atoms, at 0 K and without the entropy of mixing; the gap is HSE06's without spin–orbit coupling, from that cell's highest filled level to its lowest empty one", "program": "The DFT code, and icet 4.0 for the arrangement", "known_error": "In our tests on 44 magnetic insulators of 3d metals, HSE06 missed the measured gap, mostly an edge of absorption, by 0.7 eV on average, and was usually too wide."}, "notes": ["The gap is that of one small arrangement, whose outermost levels may lie on a few atoms, so it can differ in a larger cell.", "HSE06 can hold up the moments of an open d shell, and open a false gap in a compound that is really a metal, or make a real gap far too wide.", "r²SCAN+U can choose the wrong magnetic order for an end member, or give one to a crystal that really has none.", "The distances are means over each shared site's 6 nearest atoms.", "The formation energy is relative to fcc Ca, Fe's fitted energy, V's fitted energy and O₂'s fitted energy."], "caution": "Some of these results are doubtful; see the notes after them.", "structure": {"cell": {"a": 5.464, "b": 7.607, "c": 5.378}, "sites": [["Ca", "4c", 0.0465, 0.25, 0.4915], [{"V": 0.5, "Fe": 0.5}, "4a", 0, 0, 0], ["O", "4c", 0.4794, 0.25, 0.5776], ["O", "8d", 0.2093, 0.5411, 0.7014]], "relaxed_in": "r²SCAN+U", "starting_structure": "one between the relaxed CaVO3 and CaFeO3, both begun in the structure of CaVO3, which is a calculated one from the Materials Project"}, "values": {"band_gap_eV": 1.87, "mixing_energy_meV_per_atom": -86.6, "interaction_parameter_eV_per_shared_site": -1.733, "formation_energy_eV_per_atom": -2.674, "net_spin_moment_μB_per_atom": 0.0, "mean_sizes_of_spin_moments_in_atomic_spheres_μB": {"Fe": 3.89, "O": 0.07}, "density_g_per_cm3": 4.2, "volume_Å3_per_atom": 11.17, "volume_above_vegards_law_percent": 4.0, "mean_nearest_neighbour_distances_Å": {"V–O": 1.93, "Fe–O": 2.02}}, "ground_state": {"method": "r²SCAN+U", "program": "dft", "energy_above_hull_meV_per_atom": 60}, "notes_on_the_results": {"notes": ["Among measured and predicted phases the hull is of Ca10V6O25 (P-6), Ca6Fe7V3O24 (I-43d) and Ca2Fe2O5 (Pnma), and lies 147 meV per atom below the end members in this structure, from which the mixing energy is taken.", "The cell's spins were started in the antiferromagnetic order that was found for CaVO3, with its ions' orbitals filled as in the end members. Another cell, which was started in CaFeO3's order, gave a mixing energy of −80.4 meV per atom, at x = 0.5. No other start was tried, so a lower state may exist, and a real alloy's spins may be disordered. The mixing energy is taken from each end member's own lowest state, which for CaFeO3 is ferromagnetic.", "A U can give moments to a compound with one d electron that really has none, as it does the metal SrVO₃, and VO₂, whose ions really pair. An end member here has similarly small moments, so the alloy's values may share that doubt.", "The structure is the supercell's average, in CaVO3's symmetry, and the atoms lie up to 0.30 Å from its sites. A learned potential took the relaxation's first steps, and DFT finished it."]}, "run_times": {"this_property": ["r²SCAN+U single point, 5 runs (20 atoms): from 13 s (150 k-points, light settings) to 21 s (36 k-points, spin-polarised) on 4 vCPUs (AMD EPYC), summing to 77 s.", "r²SCAN+U single point, 22 runs (spin-polarised): from 10 s (20 atoms, 192 k-points, light settings) to 60 s (40 atoms, 96 k-points, light settings) on 16 vCPUs, summing to 9.4 min.", "r²SCAN+U search for the lowest filling of the orbitals, 4 runs (20 atoms, 18 k-points, spin-polarised, light settings): 15 s to 5.1 min each on 4 vCPUs, summing to 6.0 min.", "r²SCAN+U relaxation, 2 runs (20 atoms, spin-polarised): 18 s (96 k-points, 10 steps) and 42 s (200 k-points, 8 steps) on 16 vCPUs (AMD EPYC).", "r²SCAN+U single point with band energies, 3 runs (20 atoms, 200 k-points, spin-polarised): from 16 s (bands at 10 k-points) to 32 s (bands at 181 k-points) on 16 vCPUs (AMD EPYC), summing to 73 s.", "The learned potential PET-OMat, first guess at the structure, which DFT may not use (20 atoms): 9 s on 4 vCPUs (AMD EPYC).", "r²SCAN+U single point, 14 runs (20 atoms): from 15 s (24 k-points, spin-polarised, light settings) to 46 s (54 k-points, spin-polarised) on 4 vCPUs (Intel Xeon), summing to 6.6 min.", "r²SCAN+U single point, 27 runs (spin-polarised): from 11 s (20 atoms, 150 k-points, light settings) to 25 min (80 atoms, 5×5×5 k-mesh) on 16 vCPUs, summing to 60 min.", "r²SCAN+U relaxation, 6 runs (spin-polarised): from 20 s (20 atoms, 96 k-points, 6 steps) to 14 min (80 atoms, 60 k-points, 7 steps) on 16 vCPUs, summing to 24 min.", "r²SCAN+U single point with band energies, 7 runs (spin-polarised): from 27 s (20 atoms, 400 k-points, bands at 205 k-points) to 30 min (80 atoms, 5×5×5 k-mesh, bands at 119 k-points) on 16 vCPUs, summing to 74 min.", "The learned potential PET-OMat, relaxations of the shaken end members, with the choice of their supercell (80 atoms): 39 s on 4 vCPUs (AMD EPYC).", "icet and the learned potential PET-OMat, search for a special quasirandom structure, and its relaxation to start DFT from (80 atoms): 65 s on 4 vCPUs (AMD EPYC).", "HSE06 single point with band energies (80 atoms, 8 k-points, bands at 3 k-points, spin-polarised): 6.0 min on 32 vCPUs (Intel Xeon).", "Together these used 50 vCPU-hours.", "Its runs, timed or not, include those on its pure end members."]}}